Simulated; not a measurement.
{"formula": "YAlTeO6", "space_group": "P-31c", "property": "point defect", "of": {"defect": "Mg on Al's site"}, "method": {"name": "r²SCAN supercell at one k-point, searched from several starting structures in PBEsol, corrected for its size, and set against HSE06's band edges", "program": "VASP 6.6.1, with our DFT code for the band edges and the permittivity, and pydefect 0.10.1 for the correction", "known_error": "Twenty-four acceptors' levels were 0.26 eV from measured ones on average, and mostly too deep, and localised holes were up to 0.8 eV too deep; formation energies were 0.5 eV off for Schottky and Frenkel pairs, nearly all in halides, and a like calculation of neutral oxygen vacancies was 0.8 eV off."}, "notes": ["Charges from +1 to −1 were calculated, in a supercell of 72 atoms whose images lie 9.8 Å apart. There, at one mean-value k-point, away from Γ, VASP relaxed nine defect structures with PBEsol, and then, with r²SCAN, the best at each charge that the defect held. A relaxation stops, often at its first step in the second functional, once it is predicted to gain under 4 meV more in the first or 8 meV in the second, and that gain is counted. One that runs out of steps may have up to 50 meV left. The size correction (after Kumagai and Oba) uses a static permittivity of 11.0 to 12.0 by axis.", "The remaining notes are on the crystal's structure and ground state.", "The gap in r²SCAN is typically 20 to 30% too narrow, by our tests."], "caution": "Some of these results are doubtful; see the notes after them.", "values": {"host_band_gap_eV": 5.64, "stable_charges": [0, -1], "further_charges_may_be_stable": true, "transition_levels": [{"charges": "0/-1", "above_valence_band_eV": 1.39, "below_conduction_band_eV": 4.25, "kind": "hole localised at the defect"}], "formation_energy_with_fermi_level_at_valence_band_top_eV": {"0": 1.95, "-1": 3.33}, "formation_energy_with_fermi_level_in_mid_gap_eV": 0.51, "growth_for_these_energies": {"favours_the_defect": "most", "chemical_potentials_from_elements_at_0_K_eV": {"Mg": -5.21, "Al": -6.94}, "in_equilibrium_with": ["O₂ gas at 1000 K and 1 bar", "solid Y₂TeO₆ from the Materials Project", "solid Mg₃TeO₆ from the Materials Project", "solid Mg₂Te₃O₈ from the Materials Project"]}, "unpaired_electrons": {"0": 1, "-1": 0}, "capture_of_a_carrier": {"charge_before": 0, "captures": "electron", "zero_phonon_line_eV": 4.25, "relaxation_energy_eV": 1.31, "mean_phonon_energy_meV": 56, "huang_rhys_factor": 23.3, "classical_barrier_to_nonradiative_capture_eV": 1.65, "emission_peak_if_radiative_eV": 2.94, "emission_width_at_300_K_eV": 0.72}}, "structure": {"cell": {"a": 5.017, "c": 9.79}, "sites": [["Y", "2b", 0, 0, 0], ["Al", "2c", "1/3", "2/3", 0.25], ["Te", "2d", "2/3", "1/3", 0.25], ["O", "12i", 0.002, 0.3666, 0.1421]], "relaxed_in": "r²SCAN", "starting_structure": "a calculated one from the Alexandria database"}, "ground_state": {"method": "r²SCAN", "program": "our DFT code", "energy_above_hull_meV_per_atom": 0, "magnetic_order": "none"}, "notes_on_the_results": {"notes": ["Aligned by the mean electrostatic potential, HSE06's valence-band top lies 0.85 eV below r²SCAN's, and its conduction-band bottom 0.34 eV above r²SCAN's, whose gap is 4.44 eV with the supercell's settings. These values leave out spin–orbit coupling, which hardly changes the ground state's gap. Unless it is said below, a deep level stays put while those edges move, so its depth changes by that edge's shift.", "At the level (0/−1) the hole is localised on a single O (one with 1 Mg, 1 Te and 1 Y neighbours). Its energy is taken from the orbital that it empties, in the distorted cell with that orbital filled, since r²SCAN would spread it out, and moves with the valence-band top from r²SCAN to HSE06. It isn't known whether the defect can turn positive, since no starting structure put a second hole into the first one's distortion.", "At a charge of −1, it has 6 O at 2.03 Å, where Al had 6 O at 1.91 Å. At a charge of 0 the defect has the localised hole. 78% of its orbital is on one O, with 7% on another O nearby. The first O's bond to Te, of 1.89 Å, lengthens by 0.11 Å, its bond to Mg, of 2.02 Å, lengthens by 0.06 Å, and its bond to Y, of 2.23 Å, lengthens by 0.18 Å.", "At a charge of 0 the defect can capture an electron from the conduction-band bottom, which frees 4.25 eV. The atoms then move, by 2.8 amu^½ Å in mass-weighted distance, and give 1.31 eV to phonons, so the emission peaks at 2.94 eV. Of that relaxation, 0.42 eV is the correction for the cell's size, mostly for the ions' polarisation beyond it. The motion and its forces are only those within the cell. By the forces that set off that motion, the phonons' mean energy is 56 meV, and so the Huang–Rhys factor is 23. That makes the band 0.64 eV wide at half its height in the cold, and 0.72 eV at 300 K. The two states' parabolas cross 1.7 eV up, which is the classical barrier to capture without light. Any error in HSE06's gap passes into these energies. Stiff modes rule the phonons' mean energy, so the Huang–Rhys factor is a lower bound. The electron is taken from its band's edge, though by this method it first traps itself in this crystal, by 1.05 eV, which would lower the zero-phonon line by as much. In our tests in GaN, this method's emission peaks were 0.15 to 0.9 eV too low.", "By this method a hole also traps itself in the perfect crystal, by 0.84 eV, so no more than the rest of its depth binds it to the defect.", "With the Fermi level at the valence-band top, the formation energy is 3.17 eV at a charge of +1. By these runs that charge is never stable, and in a larger cell the defect may not keep it.", "O₂ is taken as no richer than at 1000 K and 1 bar, and all else is at 0 K. With the Fermi level less than 2.30 eV below the conduction-band bottom its energy is below zero, so it would form until it had pushed the Fermi level back.", "Only the nearest neighbours are listed, so longer bonds may be left out. HSE06 often makes so wide a gap too narrow, by a few tenths of an eV or, in the widest, by over 2 eV, so levels may lie further from one edge or both than is given, and one just inside the true gap may be missed. The edges' error also passes into the formation energies of charged states, and of those with a shallow or localised carrier."]}, "run_times": {"this_property": ["Our DFT code, r²SCAN single point (18 atoms, 48 k-points): 6 s on 4 vCPUs (Intel Xeon 6975P-C).", "Our DFT code, HSE06 single point with band energies (18 atoms, 32 k-points, bands at 1 k-point): 27 s on 16 vCPUs (AMD EPYC).", "Our DFT code, r²SCAN single point with band energies (18 atoms, 108 k-points, bands at 4 k-points): 12 s on 4 vCPUs (Intel Xeon 6975P-C).", "Our DFT code, r²SCAN DFPT Γ-point phonons, permittivity and Born charges with their ground state (18 atoms, 48 k-points, further k-points of its own for the field's response): 51 s on 4 vCPUs (AMD EPYC 9R45).", "pydefect, finite-size charge corrections, 12 runs: 2 to 4 s each on 4 vCPUs, summing to 29 s.", "Its runs, timed or not, include those on the perfect crystal, and any on an element, but not those behind its hull of competing phases."]}}